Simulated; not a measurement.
{"formula": "Rb2TlNiF6", "space_group": "R-3", "property": "magnetic ordering temperature, exchange couplings and magnons", "method": {"name": "r²SCAN+U (U = 2.4 eV on Ni) fit to collinear orders' energies, with a classical Monte Carlo", "program": "The DFT code and UppASD 6.0.2", "known_error": "On oxides and fluorides with a U it was mostly too low, and came within a quarter of the measured ordering temperature for 7 of 9 in our first test but only 1 of 11 in a second, where it gave 0.1 to 2 times the measured one, and it was far too high for a ferromagnetic iodide."}, "notes": ["These values belong to the calculated collinear order, which may well not be the real one, and another order would have others.", "The couplings are from the energies of collinear orders, with the relaxed crystal held. 11 runs were made, in cells of up to 80 atoms. The k-meshes have 18 to 40 points.", "The model leaves out anisotropy, which can hold a collinear order against a small gain.", "The Curie–Weiss temperature is much rougher than an ordering temperature, and can have the wrong sign where couplings compete.", "A coupling's neighbours are the number of such pairs that an atom of its first site has, on average.", "With the same couplings, quantum spins S would have mean-field and Curie–Weiss temperatures (S + 1)/S times as large as these classical ones.", "With a U the couplings and magnons may still be too strong. Classical spins order too low, which can hide that in the temperature.", "The values leave out spin–orbit coupling.", "The remaining notes are on the crystal's structure and ground state.", "In our tests on five chlorides and bromides, the gap in r²SCAN with a U was up to 1.5 eV too narrow. We have tested no fluoride, whose gap may be several eV too narrow.", "r²SCAN+U can choose the wrong magnetic order, or give one to a crystal that really has none."], "caution": "Some of these results are doubtful; see the notes after them.", "structure": {"cell": {"a": 6.148, "c": 30.96}, "sites": [["Rb", "6c", 0, 0, 0.1207], ["Rb", "6c", 0, 0, 0.3707], ["Tl", "3a", 0, 0, 0], ["Tl", "3b", 0, 0, 0.5], ["Ni", "6c", 0, 0, 0.2442], ["F", "18f", 0.0129, 0.4847, 0.8711], ["F", "18f", 0.0333, 0.4817, 0.3877]], "relaxed_in": "r²SCAN+U (U = 2.4 eV on Ni)", "starting_structure": "a calculated one from the Open Quantum Materials Database"}, "values": {"neel_temperature_K": null, "mean_field_temperature_K": null, "curie_weiss_temperature_K": -36, "model_keeps_the_order": false, "magnon_bandwidth_meV": null, "mean_spins_with_what_they_induce_μB": {"Ni": 2.0}, "chief_couplings": [{"pair": "Ni–Ni", "distance_Å": 5.97, "neighbours": 3, "spins": "opposed", "J_meV": -2.03}, {"pair": "Ni–Ni", "distance_Å": 6.15, "neighbours": 6, "spins": "parallel", "J_meV": -0.37}, {"pair": "Ni–Ni", "distance_Å": 6.56, "neighbours": 3, "spins": "parallel", "J_meV": -0.04}, {"pair": "Ni–Ni", "distance_Å": 8.99, "neighbours": 3, "spins": "parallel", "J_meV": -0.26}]}, "ground_state": {"method": "r²SCAN+U", "program": "dft", "energy_above_hull_meV_per_atom": 56, "magnetic_order": "antiferromagnetic"}, "notes_on_the_results": {"notes": ["They are fitted to E = −Σ J e·e over pairs of unit vectors, so a positive J favours parallel spins. There are 5 couplings, out to 9.0 Å, which take in those of longer bonds. Of the couplings, 1 is too small to tell from none, and taken as none. The fit misses the energies by 0.05 meV per spin, where those energies span 7.0 meV per spin. One of the orders lies 0.80 meV per spin below the calculated order.", "All of one atom's couplings add up to: Ni +3.00 meV. In such a sum each counts as positive where it favours this order. In the model, parallel spins lie 6.1 meV per spin above this order, with the structure held.", "Cooled in UppASD, the model ends in another collinear order, 0.89 meV per spin below this order. That gain is 37.4% of the cooled state's energy. In that state the Ni–Ni pairs at 6.56 Å that are parallel in this order have a mean cosine of −1.00, and the Ni–Ni pairs at 8.99 Å that are parallel in this order have a mean cosine of −1.00.", "In a classical Monte Carlo (UppASD) the cooled state orders at 8.5 K, against 19 K in mean field. Since that state isn't the collinear order that was calculated, neither of its temperatures is given as a value. The order's stiffness depends on distant couplings, which stand in for all longer ones, so the Monte Carlo's figure is rough.", "The remaining notes are on the crystal's structure and ground state.", "The crystal's relaxation began in space group I4/m with 10 atoms in the primitive cell, and didn't keep that symmetry.", "Against the structure on which the magnetic orders were first compared, the lowest one's relaxation strains the crystal by up to 2.5% and shifts atoms by up to 0.36 Å."]}, "run_times": {"this_property": ["r²SCAN+U single point, 11 runs (spin-polarised): from 31 s to 90 s (both of those: 40 atoms, 40 k-points) on 16 vCPUs (Intel Xeon), summing to 12 min.", "UppASD, classical Heisenberg Monte Carlo temperature scan with the model's ground state (4 spins and 30 couplings per cell, supercells of some thousands of spins): 21 s on 16 vCPUs (AMD EPYC).", "Together these used 3.2 vCPU-hours."]}}